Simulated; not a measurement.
{"formula": "Ir4Sn3Ge", "space_group": "Pm", "property": "relaxed structure and formation energy", "method": {"name": "r²SCAN", "program": "our DFT code", "known_error": "On alloys and other crystals with few anions or none in our tests, it missed measured formation enthalpies by 0.05 eV per atom and volumes by 1.5% on average. Its competing phases and elements may have used any of our builds. Put on one zero, their energies agreed within 0.13 meV per atom in nine of ten, but about one magnetic run in fifty ended in another state."}, "notes": ["A learned potential took the relaxation's first steps, and DFT finished it. No distortion of lower symmetry was looked for, except any that an order of spins or orbitals brings, so the crystal may be unstable against one.", "The values with spin–orbit coupling rest on a further run, with no atom moved. All the others leave it out. In our tests on six compounds, our DFT code and VASP differed by 0.01 eV per atom on average in the coupling's effect on the formation energy.", "The hull is built from a list of measured and predicted phases of these elements, in the same method. Most of those were relaxed by a learned potential and then loosely by DFT, which in a few left the potential's cell as it was.", "In our tests the cohesive energies of 22 transition metals missed by 0.4 eV per atom on average, and a compound carries its elements' errors in proportion.", "The states at the Fermi level are averaged over about 0.1 eV.", "A label such as Ir1 counts that element's sites, in the structure's order.", "The formation energy is relative to fcc Ir, grey Sn and diamond Ge.", "Our list of phases has no other structure of this formula, so none was compared.", "r²SCAN puts grey tin, the reference for Sn, about 0.1 eV per atom too far below white tin, the metal (against the real difference in Mehl et al., arXiv:2010.07168). So a metal's formation energy can be about 0.1 eV too high for each Sn atom, as our fit to measured intermetallics also finds, with a wide scatter. That changes its energy above the hull only where elemental Sn is a competing phase."], "structure": {"cell": {"a": 5.661, "b": 3.915, "c": 6.668, "beta": 90.14}, "sites": [["Ir", "1a", 0, 0, 0], ["Ir", "1a", 0.4835, 0, 0.9683], ["Ir", "1b", 0.0057, 0.5, 0.4947], ["Ir", "1b", 0.4862, 0.5, 0.5374], ["Sn", "1a", 0.2718, 0, 0.3293], ["Sn", "1a", 0.7689, 0, 0.6568], ["Sn", "1b", 0.722, 0.5, 0.1675], ["Ge", "1b", 0.2185, 0.5, 0.8409]], "relaxed_in": "r²SCAN", "before_relaxation": {"source": "a calculated one from the Open Quantum Materials Database", "space_group": "Pm", "cell": {"a": 5.713, "b": 3.947, "c": 6.672, "beta": 90.18}, "sites": [["Ir", "1a", 0, 0, 0], ["Ir", "1a", 0.4814, 0, 0.956], ["Ir", "1b", 0.0076, 0.5, 0.4793], ["Ir", "1b", 0.4899, 0.5, 0.5363], ["Sn", "1a", 0.2826, 0, 0.3257], ["Sn", "1a", 0.7788, 0, 0.6497], ["Sn", "1b", 0.7153, 0.5, 0.1566], ["Ge", "1b", 0.2106, 0.5, 0.8332]]}}, "values": {"formation_energy_eV_per_atom": -0.241, "energy_above_hull_meV_per_atom": 45, "cohesive_energy_eV_per_atom": 5.51, "band_gap_eV": 0.0, "states_at_fermi_level_per_eV_per_atom": 0.36, "unenhanced_sommerfeld_coefficient_mJ_per_K2_per_mol_of_atoms": 0.84, "density_g_per_cm3": 13.46, "volume_Å3_per_atom": 18.47, "magnetic_order": "none", "formation_energy_with_spin_orbit_eV_per_atom": -0.214, "band_gap_with_spin_orbit_eV": 0.0, "states_at_fermi_level_with_spin_orbit_per_eV_per_atom": 0.39, "dimensions_of_bonding": 3, "is_polar": true, "nearest_neighbours_Å": {"Ir–Ge": 2.53, "Ir–Sn": 2.61}, "neighbours": {"Ir1 and Ir2": "2 Ge at 2.55 to 2.61 Å, 4 Sn at 2.63 to 2.75 Å and 2 Ir at 2.75 to 2.93 Å", "Ir3 and Ir4": "1 Ge at 2.53 to 2.60 Å, 5 Sn at 2.61 to 2.81 Å and 2 Ir at 2.73 to 2.96 Å", "Sn1": "6 Ir (1 at 2.68, 3 at 2.69 and 2 at 2.71 Å) and 2 Sn at 3.39 Å", "Sn2": "6 Ir (2 at 2.61, 2 at 2.63 and 2 at 2.65 Å) [distorted trigonal prism]", "Sn3": "6 Ir at 2.71 to 2.81 Å and 2 Sn at 3.39 Å", "Ge": "6 Ir at 2.53 to 2.61 Å [distorted trigonal prism]"}, "shortest_distances_of_other_pairs_Å": {"Sn–Ge": 3.44, "Ge–Ge": 3.92}, "lowest_mixture_of_other_formulas": [{"formula": "IrSn", "space_group": "P6_3/mmc", "share_of_atoms": 0.5, "formation_energy_eV_per_atom": -0.253, "structure_is_from": "the Materials Project"}, {"formula": "Ir2SnGe", "space_group": "P2_1/c", "share_of_atoms": 0.5, "formation_energy_eV_per_atom": -0.318, "structure_is_by_analogy": true}], "energy_above_that_mixture_meV_per_atom": 45}, "notes_on_the_results": {"notes": ["No lower state came from starting with parallel spins."]}, "run_times": {"relaxation_and_ground_state": ["The learned potential PET-MAD, first guess at the structure, which DFT may not use (8 atoms): 10 s on 4 vCPUs (AMD EPYC).", "Our DFT code, r²SCAN single point, 4 runs (8 atoms): from 13 s (60 k-points, spin-polarised) to 23 s (224 k-points, spin-polarised, light settings) on 4 vCPUs (AMD EPYC), summing to 73 s.", "Our DFT code, r²SCAN single point (8 atoms, 600 k-points): 13 s on 16 vCPUs (AMD EPYC).", "Our DFT code, r²SCAN relaxation (8 atoms, 240 k-points, 8 steps): 16 s on 16 vCPUs (AMD EPYC).", "Our DFT code, r²SCAN single point with band energies (8 atoms, 280 k-points, bands at 395 k-points): 17 s on 16 vCPUs (AMD EPYC).", "Our DFT code, r²SCAN single point with density of states (8 atoms, 144 k-points, 1,152-point k-mesh for the density of states): 10 s on 16 vCPUs (AMD EPYC).", "Our DFT code, r²SCAN+SOC single point with density of states (8 atoms, 144 k-points, 1,152-point k-mesh for the density of states): 55 s on 16 vCPUs (AMD EPYC).", "Together these used 35 vCPU-minutes."]}}